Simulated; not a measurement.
{"series": "The ions of TiCp2Clₙ, in the gas", "what_changes": "the number of Cl ligands, n", "about": "These values are gathered from the members' own records, and the series may have further members that aren't given here. A pair of members is compared in the methods that have both. The methods disagree on it if two put it in opposite orders, each by more than any stated margin, and it's otherwise too close to tell if one is within that margin. Signs are counted likewise. A percentage is null where the mean size is within the margin. Agreement between methods doesn't show that they're right.", "quantities": [{"quantity": "the vertical ionisation energy, in eV", "methods_and_checks": ["Single points in PySCF, in a triple-zeta basis with diffuse functions (quadruple zeta for CCSD(T)), on ωB97X-D3(BJ) structures, with a shared spin–orbit shift and, unless the value is vertical, zero-point energy. A member may never have been made. The check that follows covers only the members that are marked as within it. On 24 measured vertical ionisation energies of transition metals' compounds (d⁰ and d¹⁰ halides and oxides, metallocenes and two carbonyls), ωB97M-V is off by a mean of 0.22 eV (2.3%), which passes the limit of 5% that was set beforehand, as do its trends."], "members": [{"member": "TiCp2", "ωB97M-V": 5.93, "PBE0-D3(BJ)": 5.88, "r²SCAN-D4": 5.9, "B2GP-PLYP-D3(BJ)": 5.78}, {"member": "TiCp2Cl", "ωB97M-V": 6.93, "PBE0-D3(BJ)": 6.79, "r²SCAN-D4": 6.64, "B2GP-PLYP-D3(BJ)": 6.4}, {"member": "TiCp2Cl2", "ωB97M-V": 8.5, "PBE0-D3(BJ)": 8.18, "r²SCAN-D4": 8.0, "B2GP-PLYP-D3(BJ)": 8.37}], "agreement": {"margin": 0.05, "all methods": {"on_each_member's_sign": {"agree": 3, "disagree": 0}, "on_each_pair's_order": {"agree": 3, "disagree": 0}}, "PBE0-D3(BJ) against ωB97M-V": {"on_each_member's_sign": {"agree": 3, "disagree": 0}, "on_each_pair's_order": {"agree": 3, "disagree": 0}, "mean_difference": -0.17, "mean_absolute_difference_as_percent_of_the_mean_size": 2.4, "mean_absolute_difference_in_changes_between_members_as_percent_of_their_mean_size": 10.5}, "r²SCAN-D4 against ωB97M-V": {"on_each_member's_sign": {"agree": 3, "disagree": 0}, "on_each_pair's_order": {"agree": 3, "disagree": 0}, "mean_difference": -0.273, "mean_absolute_difference_as_percent_of_the_mean_size": 3.8, "mean_absolute_difference_in_changes_between_members_as_percent_of_their_mean_size": 18.3}, "B2GP-PLYP-D3(BJ) against ωB97M-V": {"on_each_member's_sign": {"agree": 3, "disagree": 0}, "on_each_pair's_order": {"agree": 3, "disagree": 0}, "mean_difference": -0.27, "mean_absolute_difference_as_percent_of_the_mean_size": 3.8, "mean_absolute_difference_in_changes_between_members_as_percent_of_their_mean_size": 15.6}}}, {"quantity": "the adiabatic ionisation energy, in eV", "methods_and_checks": ["Single points in PySCF, in a triple-zeta basis with diffuse functions (quadruple zeta for CCSD(T)), on ωB97X-D3(BJ) structures, with a shared spin–orbit shift and, unless the value is vertical, zero-point energy. A member may never have been made. Each ion has the lowest form that any start reached. Other isomers weren't searched for, and may lie lower. The check that follows covers only the members that are marked as within it. On 23 measured adiabatic ionisation energies of transition metals' compounds (small oxides, carbonyls, Cp compounds and three monofluorides), ωB97M-V is off by a mean of 0.22 eV (2.9%), which passes the limit of 5% that was set beforehand, as do its trends."], "members": [{"member": "TiCp2", "ωB97M-V": 5.84, "PBE0-D3(BJ)": 5.75, "r²SCAN-D4": 5.73, "B2GP-PLYP-D3(BJ)": 5.68}, {"member": "TiCp2Cl", "ωB97M-V": 6.9, "PBE0-D3(BJ)": 6.76, "r²SCAN-D4": 6.65, "B2GP-PLYP-D3(BJ)": 6.41}, {"member": "TiCp2Cl2", "ωB97M-V": 8.24, "PBE0-D3(BJ)": 7.97, "r²SCAN-D4": 7.82, "B2GP-PLYP-D3(BJ)": 8.18}], "agreement": {"margin": 0.05, "all methods": {"on_each_member's_sign": {"agree": 3, "disagree": 0}, "on_each_pair's_order": {"agree": 3, "disagree": 0}}, "PBE0-D3(BJ) against ωB97M-V": {"on_each_member's_sign": {"agree": 3, "disagree": 0}, "on_each_pair's_order": {"agree": 3, "disagree": 0}, "mean_difference": -0.167, "mean_absolute_difference_as_percent_of_the_mean_size": 2.4, "mean_absolute_difference_in_changes_between_members_as_percent_of_their_mean_size": 7.5}, "r²SCAN-D4 against ωB97M-V": {"on_each_member's_sign": {"agree": 3, "disagree": 0}, "on_each_pair's_order": {"agree": 3, "disagree": 0}, "mean_difference": -0.26, "mean_absolute_difference_as_percent_of_the_mean_size": 3.7, "mean_absolute_difference_in_changes_between_members_as_percent_of_their_mean_size": 12.9}, "B2GP-PLYP-D3(BJ) against ωB97M-V": {"on_each_member's_sign": {"agree": 3, "disagree": 0}, "on_each_pair's_order": {"agree": 3, "disagree": 0}, "mean_difference": -0.237, "mean_absolute_difference_as_percent_of_the_mean_size": 3.4, "mean_absolute_difference_in_changes_between_members_as_percent_of_their_mean_size": 17.9}}}, {"quantity": "the adiabatic electron affinity, in eV", "methods_and_checks": ["Single points in PySCF, in a triple-zeta basis with diffuse functions (quadruple zeta for CCSD(T)), on ωB97X-D3(BJ) structures, with a shared spin–orbit shift and, unless the value is vertical, zero-point energy. A member may never have been made. Each ion has the lowest form that any start reached. Other isomers weren't searched for, and may lie lower. The check that follows covers only the members that are marked as within it. On 36 measured adiabatic electron affinities of transition metals' compounds (mostly oxides and carbonyls, with only two halides), ωB97M-V is off by a mean of 0.20 eV (9.8%), which passes the limit of 12% that was set beforehand, as do its trends."], "members": [{"member": "TiCp2", "note": "The lowest form found of TiCp2⁻ doesn't hold its electron in ωB97M-V."}, {"member": "TiCp2Cl", "ωB97M-V": 0.85, "PBE0-D3(BJ)": 0.77, "r²SCAN-D4": 0.76, "B2GP-PLYP-D3(BJ)": 0.6}, {"member": "TiCp2Cl2", "ωB97M-V": 2.09, "PBE0-D3(BJ)": 1.85, "r²SCAN-D4": 1.68, "B2GP-PLYP-D3(BJ)": 1.44}], "agreement": {"margin": 0.05, "all methods": {"on_each_member's_sign": {"agree": 2, "disagree": 0}, "on_each_pair's_order": {"agree": 1, "disagree": 0}}, "PBE0-D3(BJ) against ωB97M-V": {"on_each_member's_sign": {"agree": 2, "disagree": 0}, "on_each_pair's_order": {"agree": 1, "disagree": 0}, "mean_difference": -0.16, "mean_absolute_difference_as_percent_of_the_mean_size": 10.9, "mean_absolute_difference_in_changes_between_members_as_percent_of_their_mean_size": 12.9}, "r²SCAN-D4 against ωB97M-V": {"on_each_member's_sign": {"agree": 2, "disagree": 0}, "on_each_pair's_order": {"agree": 1, "disagree": 0}, "mean_difference": -0.25, "mean_absolute_difference_as_percent_of_the_mean_size": 17.0, "mean_absolute_difference_in_changes_between_members_as_percent_of_their_mean_size": 25.8}, "B2GP-PLYP-D3(BJ) against ωB97M-V": {"on_each_member's_sign": {"agree": 2, "disagree": 0}, "on_each_pair's_order": {"agree": 1, "disagree": 0}, "mean_difference": -0.45, "mean_absolute_difference_as_percent_of_the_mean_size": 30.6, "mean_absolute_difference_in_changes_between_members_as_percent_of_their_mean_size": 32.3}}}, {"quantity": "the peak of the total cross section for ionisation by electrons, in Å²", "methods_and_checks": ["The binary-encounter-Bethe (BEB) model, on PySCF's Hartree–Fock orbitals with its threshold moved to DFT's ionisation energy, or on G₀W₀'s levels from ωB97X-D3(BJ). Both have core potentials beyond Ne. On 1 measured peak cross section of a transition metal's compound, BEB on Hartree–Fock's levels is off by 0.30 Å² (2.0%), but that is too few to judge."], "members": [{"member": "TiCp2", "BEB on Hartree–Fock's levels": 25.7, "BEB on G₀W₀'s levels": 29.2}, {"member": "TiCp2Cl", "BEB on Hartree–Fock's levels": 27.8, "BEB on G₀W₀'s levels": 31.7}, {"member": "TiCp2Cl2", "BEB on Hartree–Fock's levels": 30.3, "BEB on G₀W₀'s levels": 35.1}], "agreement": {"BEB on G₀W₀'s levels against BEB on Hartree–Fock's levels": {"on_each_member's_sign": {"agree": 3, "disagree": 0}, "on_each_pair's_order": {"agree": 3, "disagree": 0}, "mean_difference": 4.07, "mean_absolute_difference_as_percent_of_the_mean_size": 14.6, "mean_absolute_difference_in_changes_between_members_as_percent_of_their_mean_size": 28.3}}}, {"quantity": "the mean static electronic polarisability, in Å³", "methods_and_checks": ["ωB97M-V without its VV10 term, in PySCF, with all electrons in x2c-TZVPPall and diffuse functions. The polarisability is the electronic part alone, from the dipole in small static fields. The check that follows covers only the members that are marked as within it. On 16 measured polarisabilities (of hydrides, halides, three metallocenes and OsO4), ωB97M-V is off by a mean of 0.31 Å³ (3.6%), which passes the limit of 6% that was set beforehand, as do its trends."], "members": [{"member": "TiCp2", "ωB97M-V": 19.5}, {"member": "TiCp2Cl", "ωB97M-V": 21.8}, {"member": "TiCp2Cl2", "ωB97M-V": 24.6}]}]}